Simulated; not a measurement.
{"fragment": "WO2", "formula": "WO2", "face": "W(110)", "about": "Part of a network of reactions for the thermal atomic layer deposition of W on itself. The slab was cut from the crystal at rev-vdW-DF2's lattice (a = 3.172 Å), and is 6.7 Å thick, with its lowest 50% of atoms held. In rev-vdW-DF2's tests of this slab with Cl, CO and an adatom, a finer k-mesh than the energies' moved an energy of adsorption by up to 0.04 eV (2.1%), a wider cell (where the site was the same) by 0.010 eV (0.5%), and more held layers by 0.02 eV (0.8%), where the percentages are of those energies' mean size.", "method": "Plane-wave PAW DFT. rev-vdW-DF2 made the structures and vibrations, from starts that learned potentials proposed, and r²SCAN+rVV10, optB88-vdW and RPBE are single points on those structures. optB88-vdW is close kin to rev-vdW-DF2, so their agreement shows little, and RPBE has no dispersion, so it binds large fragments too weakly. A star marks what is adsorbed. Each fragment is alone in its cell on a clean face, where a film that grows is crowded and rough. Energies are electronic, with no zero-point energy unless they say so. The slab is W64, with its lowest 32 atoms held, in a cell of 1.14 nm² by 22.5 Å, with a dipole correction. Its k-mesh is 3×3 for structures and 3×3 for energies, which are extrapolated from a Gaussian smearing of 0.2 eV. Each energy had a search for lower electronic states. rev-vdW-DF2's also tested for a magnet, and the other methods have spin only where it found one. Free molecules and solids were relaxed in rev-vdW-DF2 too, in cells and meshes of their own, and each method has one cutoff for them and the slab. Atoms count as bonded within 1.22 times the sum of their covalent radii plus 0.1 Å, and hollows of different stacking aren't told apart. Wavenumbers are with the slab held still, so by the reduced mass the stretch of a bond to one of its atoms is too low, by up to about half where that atom is much the lighter.", "search": "The learned potential PET-MAD relaxed 112 starts, which were made by docking it at random sites. It then tried 64 changes to the lowest. Another learned potential relaxed 144 more starts. DFT relaxed 3 of the proposed structures.", "known_errors": ["Against 9 binding energies of H, O and small molecules on Ru, Rh and Ir, derived from measurements, the mean absolute error was 0.33 eV (29% of the mean size) in rev-vdW-DF2, 0.49 (43%) in r²SCAN+rVV10, 0.33 (29%) in optB88-vdW and 0.29 (25%) in RPBE. In rev-vdW-DF2, all of them were too strong. RPBE's error is mostly that of NH₃ and two alkanes, which it binds too weakly or not at all. In rev-vdW-DF2, 7 differences between them of over 0.2 eV (0.61 on average) were 25% off, and 100% had the right sign. So rev-vdW-DF2 missed our pass mark (0.2 eV and 25%, with differences under 50% off and 85% right in sign). Trends between faces are barely tested. No measured case had a halogen, a precursor or a large ligand, or was on Mo or a compound.", "In all 26 whole reactions that were checked against tabulated enthalpies (of metal halides, carbonyls and RuO₄), all four methods put the way from the gaseous precursor to the film too far uphill, by a mean 1.6 to 1.9 eV a molecule (47% to 57% of the mean size). Their spread doesn't show this error, and how it's shared among the steps is unknown.", "A random 75 early fragments were searched again, about three times as hard and from another seed. In rev-vdW-DF2 that found a state over 0.1 eV lower (3% of a mean formation energy) in 6 of them, by at most 0.8 eV. The larger ones among them had had about 50 to 65 starts on PET-MAD, where later ones have 112."], "first_starts_that_became_something_else_on_PET-MAD": {"WO* + O*": 5}, "adsorption_energy_eV": {"reaction": "WO2(g) → WO2*", "rev-vdW-DF2": -6.42, "r²SCAN+rVV10": -6.92, "optB88-vdW": -6.38, "RPBE": -5.34, "range": "1.58 eV, 25% of their mean size (0.54 eV without RPBE)", "signs": "agree"}, "formation_energy_eV": {"reaction": "W(solid) + 2 H2O(g) → WO2* + 2 H2(g)", "rev-vdW-DF2": -2.1, "r²SCAN+rVV10": -2.13, "optB88-vdW": -2.37, "RPBE": -1.56, "range": "0.81 eV, 40% of their mean size (0.27 eV without RPBE)", "signs": "agree"}, "desorption": {"about": "Whole, by detailed balance with an ideal gas, assuming that every collision sticks with no barrier, on 15 sites a nm². It may react sooner. The adsorbate's atoms vibrate harmonically on a rigid slab, with imaginary modes and those under 50 cm⁻¹ raised to that, which understates the entropy of what is loosely bound.", "°C": [200, 300, 400], "rev-vdW-DF2_zero_point_change_on_adsorbing_eV": 0.03, "free_energy_of_adsorption_at_10_Pa_eV": {"rev-vdW-DF2": [-5.01, -4.73, -4.45], "r²SCAN+rVV10": [-5.51, -5.22, -4.94], "optB88-vdW": [-4.97, -4.69, -4.41], "RPBE": [-3.93, -3.65, -3.37]}, "log10_rate_constant_per_s": {"rev-vdW-DF2": [-49.6, -37.9, -29.6], "r²SCAN+rVV10": [-54.9, -42.2, -33.3], "optB88-vdW": [-49.2, -37.5, -29.3], "RPBE": [-38.1, -28.4, -21.6], "range": [16.8, 13.8, 11.7], "range_without_RPBE": [5.7, 4.7, 4.0]}}, "in_rev-vdW-DF2": {"bonded": "W to 4 W; O to 1 W (×2)", "bonds_to_the_slab_Å": {"W1–W(s)": [2.56, 2.56, 2.81, 2.81], "O2–W(s)": [1.96], "O3–W(s)": [1.96]}, "own_bonds_Å": {"W1–O2": 1.92, "W1–O3": 1.92}, "bader_charge_e": -1.19, "bader_charges_e": {"W1": 0.92, "O2": -1.05, "O3": -1.05}, "work_function_eV": {"clean": 5.02, "with_it": 5.01}, "d_band_centre_of_the_bonded_atoms_when_clean_eV": 0.0, "largest_move_of_a_slab_atom_Å": 0.31, "wavenumbers_cm-1": "93 124 179 201 204 369 431 621 645", "poses_and_their_eV_above_it_on_the_structures_mesh": [["W to 4 W; O to 1 W (×2)", 0.0], ["W to 4 W; O to 3 W; O to 1 W", 0.41], ["W to 4 W; O to 1 W; O to 2 W", 0.43]], "structure_Å": "W1 0.00 0.00 1.93; O2 -1.55 1.09 2.23; O3 1.55 -1.09 2.23; W(s) -0.94 -1.33 -0.04; W(s) -1.87 1.32 0.31; W(s) 1.87 -1.32 0.31; W(s) 0.94 1.33 -0.04"}, "run_times": ["a search for a fragment's poses with the learned potential PET-MAD (67 atoms): 196 s on 16 vCPUs (AMD EPYC).", "relaxations with a learned potential, and not DFT (67 atoms): 7 s on one shared H100.", "rev-vdW-DF2 relaxation of a slab, 4 runs (64 to 67 atoms): 78 to 199 s each on 16 vCPUs (AMD EPYC, Intel Xeon).", "rev-vdW-DF2 single point on a slab, with a search for lower electronic states, 3 runs (64 to 67 atoms): 35 to 402 s each on 16 vCPUs (AMD EPYC).", "r²SCAN+rVV10 single point on a slab, with a search for lower electronic states, 2 runs (64 to 67 atoms): 196 to 387 s each on 16 vCPUs (Intel Xeon).", "optB88-vdW single point on a slab, with a search for lower electronic states, 2 runs (64 to 67 atoms): 74 to 75 s each on 16 vCPUs (AMD EPYC, Intel Xeon).", "RPBE single point on a slab, with a search for lower electronic states, 2 runs (64 to 67 atoms): 36 to 51 s each on 16 vCPUs (AMD EPYC, Intel Xeon).", "rev-vdW-DF2 force constants of an adsorbate by finite differences in the DFT code (67 atoms): 515 s on 16 vCPUs (AMD EPYC)."]}